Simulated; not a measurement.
{"formula": "FePS3", "space_group": "C2/m", "property": "a calculation that gave no result", "of": "relaxed structure and ground state", "method": {"name": "r²SCAN", "program": "ABINIT 10.8.3", "in_general": "The crystal is relaxed with density functional theory in ABINIT, a plane-wave PAW code, using r²SCAN, a meta-GGA functional, with spin. DFT starts from a learned potential's guess (PET-MAD or PET-OMat) where that lies near the starting structure, and from the starting structure too where the guess goes far. A few collinear magnetic orders are tried wherever a moment survives, and the relaxation keeps the starting symmetry unless such an order lowers it. All this is at 0 K, for perfectly ordered crystals, without zero-point energy, spin–orbit coupling, a Hubbard U or long-range dispersion forces. ABINIT's PAW files are the JTH set, which was made with PBE."}, "notes": ["Its times may leave out other runs that it had begun."], "structure": {"relaxed_in": null, "starting_structure": "a measured one from the Crystallography Open Database", "before_relaxation": {"space_group": "C2/m", "cell": {"a": 5.934, "b": 10.28, "c": 6.772, "beta": 107.2}, "sites": [["Fe", "4g", 0, 0.1672, 0], ["P", "4i", 0.4429, 0, 0.8292], ["S", "4i", 0.2508, 0, 0.2474], ["S", "8j", 0.2481, 0.3341, 0.2479]]}}, "notes_on_the_results": {"notes": ["Our own script stopped ABINIT's run of band energies, because its log had been silent for 30 minutes. But ABINIT logs only the first k-point of such a run, so it was probably still working. That is listed as an error, though the stop was ours."]}, "run_times": {"this_calculation": ["ABINIT, r²SCAN single point, 28 runs: from 98 s (10 atoms, 48 k-points, light settings) to 4.9 h (20 atoms, 24 k-points, spin-polarised, light settings) on 16 vCPUs, summing to 17 h.", "The learned potential PET-OMat, finite-difference Hessian to precondition DFT's relaxation, 10 runs: from 8 s (10 atoms) to 16 s (40 atoms) on 4 vCPUs, summing to 1.9 min.", "ABINIT, r²SCAN relaxation, with its SCF unconverged, 2 runs (10 atoms, 100 k-points, spin-polarised): 2.6 to 3.0 h each on 16 vCPUs (AMD EPYC).", "ABINIT, check of an input that wasn't run, unfinished: 2 s on 16 vCPUs (AMD EPYC).", "ABINIT, r²SCAN relaxation, 9 runs (spin-polarised): from 19 min (10 atoms, 100 k-points, 3 steps) to 5.9 h (40 atoms, 12 k-points, 6 steps) on 16 vCPUs, summing to 21 h.", "ABINIT, r²SCAN single point with band energies, unfinished (20 atoms, 54 k-points, spin-polarised): 91 min on 16 vCPUs (AMD EPYC).", "Together these used 720 vCPU-hours."]}}